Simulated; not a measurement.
{"formula": "BaCaGa4", "space_group": "Imm2", "property": "orbital make-up of the electronic states", "method": {"name": "r²SCAN, with Löwdin's projections of the states", "program": "our DFT code", "known_error": "In our tests on 61 crystals, our DFT code and VASP agreed within 0.05 eV on a centre and 1 point on a share nine times in ten, but another choice of orbitals often changes a share by 10 to 60% of itself, and typically moves a centre by 0.1 eV, or by 0.3 for an early metal's d and 0.7 for a metal's p."}, "notes": ["Our DFT code projects the states on free atoms' orbitals, made orthogonal by Löwdin's method, and our own script averages over energy, so counts and shares are approximate.", "A shell's centre is the mean energy of the middle 80% of its filled states, over all its element's atoms, and its marks are the means around their 10% and 90% points. Its count includes its share of the bonds, so a formally empty shell has one too.", "Energies are from the Fermi level, and states are counted down to −17 eV. A shell may have gaps between its marks, so its centre is a mean and needn't be a level. Weight in a distant band can pull a mark far out, and the centre too.", "Densities of states are of both spins, and are converged to about 5%, except beside narrow peaks and in dips. Those at the Fermi level are averaged over about 0.1 eV, so beside a steep edge they take in its tail.", "The rest of the states lies in shells that aren't named, such as most elements' outer s, or in no orbital, as between the atoms. Most metals' empty p shells aren't projected on, so their neighbours' counts and shares take in part of that weight.", "The empty d shells of Ba and Ca are projected on for the shares, and not for the counts.", "The d shells of Ba and Ca are wide enough to take in part of the neighbours' states, so their weight at the Fermi level can be too high.", "These states are calculated without spin–orbit coupling, which would split Ba 5p."], "structure": {"cell": {"a": 4.726, "b": 7.91, "c": 7.586}, "sites": [["Ba", "2a", 0, 0, 0], ["Ca", "2b", 0, 0.5, 0.0985], ["Ga", "4d", 0, 0.1774, 0.4144], ["Ga", "4d", 0, 0.3266, 0.7306]], "relaxed_in": "r²SCAN", "starting_structure": "a calculated one from the Alexandria database"}, "values": {"filled_shells": {"Ba 5p": {"electrons_per_atom": 5.9, "centre_eV": -13.91, "lower_mark_eV": -14.1, "upper_mark_eV": -12.4}, "Ga 4s": {"electrons_per_atom": 1.2, "centre_eV": -6.51, "lower_mark_eV": -8.9, "upper_mark_eV": -3.1}, "Ga 4p": {"electrons_per_atom": 2.5, "centre_eV": -2.81, "lower_mark_eV": -7.8, "upper_mark_eV": -0.9}}, "states_at_the_fermi_level_per_eV_per_atom": 0.16, "mean_states_per_eV_per_atom_in_ranges_from_the_fermi_level": {"−1.5 to 0 eV": 0.39, "−0.3 to 0 eV": 0.16, "0 to 0.3 eV": 0.14, "0 to 1.5 eV": 0.53}, "shares_at_the_fermi_level_percent": {"Ga 4p": 55, "Ba 5d": 14, "Ga 4s": 12, "Ca 3d": 12, "the rest": 7}, "states_at_the_fermi_level_per_eV_per_atom_of_its_element": {"Ba 5d": 0.13, "Ca 3d": 0.11, "Ga 4s": 0.03, "Ga 4p": 0.13}}, "ground_state": {"method": "r²SCAN", "program": "our DFT code", "energy_above_hull_meV_per_atom": 56, "magnetic_order": "none"}, "notes_on_the_results": {"notes": ["Within 1.5 eV of the Fermi level the density of states, per eV and atom and averaged over about 0.1 eV, is highest (0.95) at +1.15 eV. Within 1.5 eV of the Fermi level it is lowest (0.13) at +0.20 eV."]}, "run_times": {"this_property": ["Our DFT code, r²SCAN single point with density of states, 2 runs (6 atoms, 9×9×9 k-mesh, 16×16×16 k-mesh for the density of states): 37 to 47 s each on 16 vCPUs (AMD EPYC).", "Of these, the runs added for the analysis of the shells (methods run: r²SCAN) used 9.9 vCPU-minutes.", "Of these, the runs added for the analysis of the Fermi level (methods run: r²SCAN) used 13 vCPU-minutes.", "A calculation may also rest on runs that weren't added for it."]}}